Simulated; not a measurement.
{"formula": "Nb6RhPt5", "space_group": "Immm", "property": "plasma frequency and Fermi velocity", "method": {"name": "r²SCAN", "program": "The DFT code and BoltzTraP2 26.3.1", "known_error": "In our tests on 28 metals, its plasma frequencies missed the measured ones by 13% in the median and were mostly too high, most of all in the magnets Fe and FeSn, at 1.7 and 2.6 times the measured."}, "notes": ["BoltzTraP2 interpolated the bands from 3449 irreducible k-points. The sums over the Fermi surface are at 300 K, without spin–orbit coupling. The plasma frequency is Drude's, unscreened. All electrons are taken to have one mean free path λ, which isn't calculated. Correlations that make electrons heavier are left out."], "structure": {"cell": {"a": 3.969, "b": 8.15, "c": 11.906}, "sites": [["Nb", "4g", 0, 0.2462, 0], ["Nb", "8l", 0, 0.2519, 0.3342], ["Rh", "2b", 0, 0.5, 0.5], ["Pt", "2c", 0.5, 0.5, 0], ["Pt", "4i", 0, 0, 0.1673], ["Pt", "4j", 0.5, 0, 0.3341]], "relaxed_in": "r²SCAN", "starting_structure": "a calculated one from the Alexandria database"}, "values": {"plasma_frequency_eV": 6.19, "rms_fermi_velocity_1e5_m_per_s": 6.73, "resistivity_times_mean_free_path_1e-16_ohm_m2": 9.09, "lowest_plasma_frequency_eV": 5.92, "highest_plasma_frequency_eV": 6.35, "resistivity_times_mean_free_path_along_best_axis_1e-16_ohm_m2": 8.76, "resistivity_times_mean_free_path_along_worst_axis_1e-16_ohm_m2": 9.81}, "ground_state": {"method": "r²SCAN", "program": "dft", "energy_above_hull_meV_per_atom": 0, "magnetic_order": "none"}, "notes_on_the_results": {"notes": ["The plasma frequency is 6.35 eV along a, 6.30 along b and 5.92 along c, with a root mean square of 6.19. On their own k-mesh, these sums have 0.52 states per eV and atom at the Fermi level.", "The resistivity times λ is 8.76 × 10⁻¹⁶ Ω m² along b, 8.77 along a and 9.81 along c, with a harmonic mean of 9.09."]}, "run_times": {"this_property": ["r²SCAN single point with band energies, 13 runs (12 atoms, 288 k-points): from 10 s (bands at 76 k-points) to 40 s (bands at 629 k-points) on 16 vCPUs (AMD EPYC), summing to 6.2 min.", "BoltzTraP2, band interpolation and Boltzmann transport, 4 runs (12 atoms, 9 bands): from 6 s (76 irreducible k-points) to 16 s (1,258 irreducible k-points) on 4 vCPUs (AMD EPYC), summing to 37 s.", "BoltzTraP2, band interpolation and Boltzmann transport (12 atoms, 9 bands, 3,449 irreducible k-points): 69 s on 32 vCPUs (AMD EPYC).", "Together these used 2.3 vCPU-hours."]}}